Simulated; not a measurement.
{"material": "amorphous Sc₀.₉Si₀.₁O₁.₅₅ on Si₃Ge", "family": "amorphous insulators on silicon, germanium and other cubic channels", "design": {"channel": "Si3Ge", "host": "Sc", "guest": "Si", "share": 0.1, "nitrogen": 0}, "what": "one cell of amorphous Sc₀.₉Si₀.₁O₁.₅₅", "formula": "Sc38O65Si4", "method": "Quenched from the melt with the learned potential PET-MAD, which also gave the vibrations, and relaxed with its cell in r²SCAN (our DFT code). The gap with vibrations is from one snapshot, so its difference from the gap at rest is noisy. A gap is at Γ. It passes over one filled level for every 20 anions, and up to as many empty ones that are spread over fewer than ten atoms. Our DFT code is version 0.2.0, and VASP is version 6.6.1, in our patched build r10. PET-MAD gives forces in two ways, as the gradient of its energy and by a quicker direct prediction, which needn't agree with it. This cell was quenched with the gradient, and the glasses in the method's own check against measurements with the direct forces. The optical permittivity is from r²SCAN in VASP.", "check_against_measurements": {"summary": "This method failed its check, against internal photoemission from one group on 12 channels and photoemission from seven groups on silicon. Between channels, a change in the insulator's conduction edge over the channel's valence edge was 0.68 eV off (root mean square), where 0.5 was allowed and predicting no change gives 0.70. A change of insulator was 0.69 eV off for electrons, against 0.64, and 0.87 for holes, against 0.92. Without silica, both were about twice as far off as predicting no change. Against internal photoemission, the conduction edges of insulators other than silica lay 0.5 eV too low on silicon, on average, and 0.5 eV too high on germanium. Barriers for holes were 0.7 eV too high on average, and Al₂O₃'s and HfO₂'s on silicon 0.9 to 2.3 eV too high. Nine of the alloy channels weren't compared, SiGe among them. The channel's gap, which the barrier for electrons subtracts, is unchecked, as are the density, the permittivity and the bonds.", "properties": {}}, "caveats": ["By our own rule, a cell is partly crystallised if its cations' strongest Bragg peak is over half a perfect crystal's. Glassy ones have 0.15 to 0.4 of it, and some lie between.", "The hybrid's gaps of these glasses can miss those of real films by about 2 eV either way. Silica's is 9.9 eV against a measured 8.9 (Afanas'ev and Stesmans, 2000)."], "quench_ps": 14.1, "partly_crystallised": false, "density_g_cm3": 3.591, "optical_permittivity_zz": 3.906, "gap_ev": {"r2scan": 4.342, "hse06": 5.529, "dielectric_dependent_pbe0": 6.349, "dielectric_dependent_pbe0_with_vibrations": 6.063}, "cations": {"Sc": {"anions_around": 5.842, "median_bond_angstrom": 2.113}, "Si": {"anions_around": 4.0, "median_bond_angstrom": 1.626}}, "largest_force_left_ev_angstrom": 0.015, "structure_from_learned_potential": {"lattice_angstrom": [[11.003, 0.0, 0.0], [0.0, 11.003, 0.0], [0.0, 0.0, 11.003]], "sites_fractional": [["O", 0.8815, 0.0879, 0.3685], ["Si", 0.927, 0.49, 0.4215], ["O", 0.9305, 0.4613, 0.0908], ["O", 0.4104, 0.6336, 0.9619], ["O", 0.7686, 0.3939, 0.8579], ["O", 0.4433, 0.7383, 0.2147], ["Sc", 0.6059, 0.6009, 0.6364], ["Sc", 0.3923, 0.3323, 0.2683], ["Sc", 0.3514, 0.1403, 0.0504], ["Sc", 0.0695, 0.6937, 0.3512], ["Sc", 0.1917, 0.9158, 0.1177], ["Sc", 0.0518, 0.8141, 0.8325], ["Sc", 0.7995, 0.5498, 0.1789], ["O", 0.4639, 0.4672, 0.6237], ["O", 0.2474, 0.8453, 0.8143], ["O", 0.2162, 0.2122, 0.75], ["Sc", 0.312, 0.6479, 0.1176], ["O", 0.6287, 0.5442, 0.0983], ["O", 0.624, 0.0839, 0.1386], ["Sc", 0.8418, 0.2601, 0.3299], ["O", 0.2073, 0.9207, 0.4569], ["O", 0.433, 0.2183, 0.5985], ["Sc", 0.5705, 0.8408, 0.5128], ["Sc", 0.6934, 0.8352, 0.7613], ["O", 0.6714, 0.6381, 0.7997], ["O", 0.4388, 0.1651, 0.3435], ["O", 0.5148, 0.7763, 0.687], ["O", 0.8082, 0.4623, 0.3405], ["O", 0.5161, 0.4302, 0.3791], ["Sc", 0.1319, 0.5606, 0.7202], ["Sc", 0.3412, 0.5355, 0.501], ["Sc", 0.9055, 0.7779, 0.5786], ["O", 0.6732, 0.216, 0.958], ["Sc", 0.3914, 0.7321, 0.8104], ["O", 0.5135, 0.3741, 0.8584], ["O", 0.4369, 0.9332, 0.421], ["O", 0.496, 0.2861, 0.1025], ["O", 0.694, 0.6952, 0.2533], ["Sc", 0.6692, 0.7401, 0.049], ["O", 0.2015, 0.7645, 0.2274], ["Si", 0.9219, 0.049, 0.7387], ["O", 0.0471, 0.2937, 0.9889], ["Sc", 0.3255, 0.0812, 0.4874], ["Sc", 0.8467, 0.5889, 0.8336], ["O", 0.3676, 0.9914, 0.1568], ["O", 0.6275, 0.9826, 0.6288], ["Si", 0.6447, 0.311, 0.8409], ["O", 0.9311, 0.1978, 0.7356], ["Sc", 0.05, 0.0144, 0.403], ["O", 0.7784, 0.877, 0.1152], ["O", 0.161, 0.1589, 0.4608], ["Sc", 0.5104, 0.0164, 0.2745], ["O", 0.9606, 0.8407, 0.4074], ["O", 0.8706, 0.769, 0.7637], ["Sc", 0.5002, 0.0908, 0.7119], ["O", 0.823, 0.654, 0.0037], ["O", 0.0518, 0.4953, 0.339], ["O", 0.2987, 0.6473, 0.6813], ["O", 0.9397, 0.613, 0.4976], ["O", 0.053, 0.997, 0.7828], ["O", 0.2704, 0.4127, 0.3677], ["Sc", 0.242, 0.0417, 0.8099], ["O", 0.6285, 0.87, 0.9281], ["O", 0.4804, 0.6763, 0.4504], ["O", 0.8872, 0.1272, 0.0518], ["O", 0.1586, 0.5597, 0.0968], ["O", 0.6522, 0.2348, 0.7171], ["Sc", 0.3353, 0.7959, 0.354], ["Sc", 0.4907, 0.4757, 0.0139], ["Sc", 0.3385, 0.3535, 0.7197], ["Sc", 0.752, 0.01, 0.0007], ["O", 0.7372, 0.301, 0.1676], ["O", 0.1928, 0.0635, 0.9976], ["Sc", 0.8364, 0.3415, 0.6546], ["Sc", 0.0832, 0.3114, 0.8137], ["O", 0.088, 0.0071, 0.2258], ["Sc", 0.1054, 0.4016, 0.1577], ["O", 0.01, 0.269, 0.2496], ["Sc", 0.5392, 0.5958, 0.284], ["O", 0.811, 0.0011, 0.8247], ["O", 0.9424, 0.3578, 0.4927], ["O", 0.8981, 0.9895, 0.6023], ["Sc", 0.1331, 0.3354, 0.4491], ["Si", 0.6289, 0.2249, 0.1033], ["O", 0.4012, 0.5015, 0.1727], ["Sc", 0.754, 0.0533, 0.496], ["O", 0.9684, 0.4476, 0.7322], ["O", 0.7182, 0.2295, 0.4739], ["O", 0.0354, 0.6306, 0.8685], ["O", 0.0779, 0.7527, 0.6522], ["O", 0.0748, 0.8223, 0.0136], ["O", 0.3432, 0.9962, 0.653], ["O", 0.7083, 0.4556, 0.5984], ["Sc", 0.864, 0.3076, 0.0126], ["O", 0.208, 0.4279, 0.5926], ["O", 0.2312, 0.6806, 0.4538], ["O", 0.9338, 0.6842, 0.2243], ["Sc", 0.237, 0.816, 0.6092], ["Sc", 0.0115, 0.6559, 0.0534], ["Sc", 0.0593, 0.1475, 0.1129], ["O", 0.2178, 0.4391, 0.8275], ["O", 0.6736, 0.9361, 0.3766], ["O", 0.2469, 0.2658, 0.1456], ["Sc", 0.5726, 0.3366, 0.5284], ["O", 0.4129, 0.1033, 0.8756], ["O", 0.7213, 0.7469, 0.5681], ["Sc", 0.8119, 0.8303, 0.283]]}, "structure_after_r2scan": {"lattice_angstrom": [[10.881, -0.261, -0.156], [-0.261, 10.996, -0.154], [-0.156, -0.154, 11.067]], "sites_fractional": [["O", 0.8878, 0.0954, 0.3795], ["Si", 0.9361, 0.4919, 0.4188], ["O", 0.9339, 0.46, 0.0997], ["O", 0.4339, 0.6468, 0.9666], ["O", 0.7711, 0.3984, 0.8652], ["O", 0.447, 0.7407, 0.2275], ["Sc", 0.6015, 0.6028, 0.6367], ["Sc", 0.3944, 0.3302, 0.2696], ["Sc", 0.3542, 0.1363, 0.0532], ["Sc", 0.0648, 0.7047, 0.352], ["Sc", 0.1862, 0.9158, 0.1197], ["Sc", 0.0526, 0.8136, 0.8332], ["Sc", 0.7963, 0.5503, 0.1798], ["O", 0.4633, 0.4653, 0.6164], ["O", 0.2541, 0.8494, 0.8209], ["O", 0.2144, 0.2128, 0.7518], ["Sc", 0.3207, 0.6549, 0.1149], ["O", 0.6238, 0.547, 0.0964], ["O", 0.6168, 0.0849, 0.134], ["Sc", 0.8464, 0.262, 0.3288], ["O", 0.2044, 0.918, 0.4541], ["O", 0.4339, 0.2157, 0.5978], ["Sc", 0.5725, 0.8377, 0.5065], ["Sc", 0.6963, 0.8472, 0.7501], ["O", 0.6623, 0.6453, 0.8093], ["O", 0.4428, 0.1632, 0.3413], ["O", 0.5141, 0.7806, 0.6783], ["O", 0.8172, 0.4554, 0.335], ["O", 0.5334, 0.4227, 0.371], ["Sc", 0.1355, 0.5595, 0.7238], ["Sc", 0.3312, 0.543, 0.51], ["Sc", 0.906, 0.7795, 0.5783], ["O", 0.6678, 0.2188, 0.956], ["Sc", 0.4074, 0.751, 0.8174], ["O", 0.5123, 0.3755, 0.856], ["O", 0.4385, 0.9348, 0.423], ["O", 0.4952, 0.2874, 0.102], ["O", 0.7043, 0.6744, 0.2928], ["Sc", 0.6555, 0.7134, 0.9948], ["O", 0.2002, 0.7638, 0.2253], ["Si", 0.9174, 0.047, 0.7463], ["O", 0.0473, 0.2947, 0.9909], ["Sc", 0.33, 0.0804, 0.4861], ["Sc", 0.8463, 0.5845, 0.8232], ["O", 0.3667, 0.9856, 0.1547], ["O", 0.6267, 0.9872, 0.6244], ["Si", 0.6441, 0.315, 0.8424], ["O", 0.926, 0.1954, 0.7375], ["Sc", 0.0526, 0.0152, 0.3984], ["O", 0.7488, 0.8545, 0.1052], ["O", 0.169, 0.1591, 0.459], ["Sc", 0.5115, 0.011, 0.2736], ["O", 0.9524, 0.8446, 0.4069], ["O", 0.8711, 0.769, 0.763], ["Sc", 0.5025, 0.0915, 0.7134], ["O", 0.8237, 0.6394, 0.9943], ["O", 0.0598, 0.5063, 0.3374], ["O", 0.3028, 0.6519, 0.6867], ["O", 0.9424, 0.6172, 0.4945], ["O", 0.0489, 0.9981, 0.79], ["O", 0.2783, 0.4129, 0.3725], ["Sc", 0.242, 0.0441, 0.8117], ["O", 0.6065, 0.8679, 0.9068], ["O", 0.4771, 0.67, 0.4552], ["O", 0.8811, 0.1251, 0.059], ["O", 0.1642, 0.5608, 0.0845], ["O", 0.6507, 0.2372, 0.7185], ["Sc", 0.3317, 0.7939, 0.3569], ["Sc", 0.4795, 0.471, 0.0146], ["Sc", 0.3374, 0.3529, 0.7156], ["Sc", 0.7406, 0.9996, 0.0072], ["O", 0.7398, 0.3018, 0.1669], ["O", 0.191, 0.0619, 0.9991], ["Sc", 0.8349, 0.3357, 0.6453], ["Sc", 0.083, 0.3113, 0.8157], ["O", 0.0833, 0.0091, 0.2234], ["Sc", 0.1107, 0.4091, 0.1598], ["O", 0.02, 0.2726, 0.2573], ["Sc", 0.5389, 0.5935, 0.2904], ["O", 0.8058, 0.0005, 0.8322], ["O", 0.9498, 0.3626, 0.4901], ["O", 0.8872, 0.9817, 0.6117], ["Sc", 0.1334, 0.3305, 0.4404], ["Si", 0.6269, 0.2259, 0.0996], ["O", 0.3946, 0.5017, 0.171], ["Sc", 0.7572, 0.0559, 0.4979], ["O", 0.9717, 0.4417, 0.7305], ["O", 0.7273, 0.2354, 0.4847], ["O", 0.0347, 0.6293, 0.8644], ["O", 0.0799, 0.7566, 0.654], ["O", 0.067, 0.8212, 0.0133], ["O", 0.3401, 0.9967, 0.6541], ["O", 0.7121, 0.4617, 0.6126], ["Sc", 0.8642, 0.3062, 0.0138], ["O", 0.2035, 0.4279, 0.5935], ["O", 0.2276, 0.6846, 0.4587], ["O", 0.9326, 0.6899, 0.217], ["Sc", 0.2424, 0.8176, 0.6126], ["Sc", 0.0111, 0.6502, 0.0501], ["Sc", 0.0634, 0.1505, 0.1127], ["O", 0.2257, 0.4419, 0.8279], ["O", 0.6747, 0.9355, 0.3728], ["O", 0.2471, 0.2625, 0.1466], ["Sc", 0.5724, 0.3363, 0.5249], ["O", 0.4145, 0.1052, 0.8782], ["O", 0.7189, 0.7479, 0.5733], ["Sc", 0.8031, 0.8233, 0.2762]]}, "run_times": ["r²SCAN and HSE06 on the channel's crystal in our DFT code (8 atoms): 120 s on 16 vCPUs (Intel Xeon).", "melt and quench of the insulator on the channel with PET-MAD, 10 runs (229 atoms): 1,013 to 1,483 s each on 16 vCPUs (AMD EPYC, Intel Xeon).", "r²SCAN relaxation of the stack in our DFT code, 10 runs (229 atoms): 141 to 618 s each on 16 vCPUs (AMD EPYC, Intel Xeon).", "melt, quench and vibrations of the glass with PET-MAD, on its energy's gradient, 6 runs (107 atoms): 3,267 to 3,553 s each on 4 vCPUs (AMD EPYC).", "r²SCAN relaxation of the glass in our DFT code, 6 runs (107 atoms): 120 to 359 s each on 16 vCPUs (AMD EPYC, Intel Xeon).", "levels of the glass in our DFT code, once with HSE06 and twice with dielectric-dependent PBE0, 6 runs (107 atoms): 250 to 1,252 s each on 16 vCPUs (AMD EPYC, Intel Xeon)."]}